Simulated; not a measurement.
{"formula": "LiTlPaS3", "space_group": "Cmcm", "property": "relaxed structure and formation energy", "method": {"name": "r²SCAN", "program": "dft", "known_error": "On compounds of Pa to Cm in our tests, with or without rVV10, it missed over 50 measured formation enthalpies by 0.07 to 0.08 eV per atom and 147 volumes by 2.2% on average. Its competing phases and elements may have used any of our builds. Put on one zero, their energies agreed within 0.13 meV per atom in nine of ten, but about one magnetic run in fifty ended in another state."}, "notes": ["A learned potential took the relaxation's first steps, and DFT finished it. No distortion of lower symmetry was looked for, except any that an order of spins or orbitals brings, so the crystal may be unstable against one.", "The values with spin–orbit coupling rest on a further run, with no atom moved and the spins started along c. All the others leave it out. With Pa to Cm we haven't tested the coupling's effect on the formation energy against measurement, and it can differ much between functionals and between programs.", "The hull is built from a list of measured and predicted phases of these elements, in the same method. Most of those were relaxed by a learned potential and then loosely by DFT, which in a few left the potential's cell as it was.", "In our tests the cohesive energies of Th to Cm missed by up to 1 eV per atom.", "Without spin–orbit coupling, which lowers free atoms of Tl, Pb, Bi and Po, the cohesive energy is too high.", "A label such as S1 counts that element's sites, in the structure's order.", "The formation energy is relative to bcc Li, hcp Tl, tetragonal Pa and orthorhombic S₈.", "Our list of phases has no other structure of this formula, so none was compared.", "Few compounds of Pa have been made, so a missing competing phase is likelier than usual.", "A partly filled 5f shell has several states in r²SCAN, and a calculation can end in one that is up to 0.1 eV per atom above the lowest, with another gap and another ranking of the magnetic orders.", "The moments on protactinium are the spins alone, without the orbital moment, which opposes the spin and is usually as large or larger. The real moments on protactinium, and their order, may be quite different, or they may vanish.", "Protactinium has no stable isotope, so this crystal is radioactive.", "Its gap is called direct or indirect in the zone of the magnetic cell, which is twice as large as the crystal's primitive cell and folds its bands. r²SCAN puts the filled 5f levels of protactinium too high and the empty ones too low, so the real gap may be much wider than r²SCAN's.", "Its two gaps alone don't show whether spin–orbit coupling has inverted the bands.", "With spin–orbit coupling a gap in r²SCAN is usually too narrow, unless the bands are inverted, so it needn't be nearer the real one than the gap without.", "r²SCAN can choose the wrong magnetic order, or give one to a crystal that really has none."], "structure": {"cell": {"a": 4.124, "b": 13.685, "c": 10.712}, "sites": [["Li", "4c", 0, 0.4539, 0.25], ["Tl", "4c", 0, 0.732, 0.25], ["Pa", "4a", 0, 0, 0], ["S", "4c", 0, 0.052, 0.25], ["S", "8f", 0, 0.3744, 0.0509]], "relaxed_in": "r²SCAN", "before_relaxation": {"source": "a calculated one from the Open Quantum Materials Database", "space_group": "Cmcm", "cell": {"a": 4.066, "b": 13.784, "c": 10.618}, "sites": [["Li", "4c", 0, 0.4529, 0.25], ["Tl", "4c", 0, 0.7336, 0.25], ["Pa", "4a", 0, 0, 0], ["S", "4c", 0, 0.0502, 0.25], ["S", "8f", 0, 0.3743, 0.0477]]}}, "values": {"formation_energy_eV_per_atom": -1.468, "energy_above_hull_meV_per_atom": 15, "cohesive_energy_eV_per_atom": 4.62, "band_gap_eV": 0.76, "gap_is_direct": false, "least_direct_gap_eV": 0.79, "density_g_per_cm3": 5.92, "volume_Å3_per_atom": 25.19, "magnetic_order": "antiferromagnetic", "kind_of_order_is_decided_in_this_method": true, "net_moment_μB_per_formula_unit": 0.0, "formation_energy_with_spin_orbit_eV_per_atom": -1.438, "band_gap_with_spin_orbit_eV": 0.49, "dimensions_of_bonding": 3, "is_polar": false, "nearest_neighbours_Å": {"Li–S": 2.39, "Pa–S": 2.74, "Tl–S": 3.21}, "neighbours": {"Li": "4 S (2 at 2.39 and 2 at 2.46 Å) [LiS₄ tetrahedron, angles 104 to 126°]", "Tl": "8 S (2 at 3.21, 2 at 3.54 and 4 at 3.55 Å)", "Pa": "6 S (4 at 2.74 and 2 at 2.77 Å) [PaS₆ octahedron, angles 82 to 98°]", "S1": "2 Li at 2.46 Å (114° apart), 2 Pa at 2.77 Å and 2 Tl at 3.21 Å", "S2": "1 Li at 2.39 Å, 2 Pa at 2.74 Å and 3 Tl (1 at 3.54 and 2 at 3.55 Å)"}, "shortest_distances_of_other_pairs_Å": {"Li–Pa": 3.44, "Li–Tl": 3.67}, "lowest_mixture_of_other_formulas": [{"formula": "Li3PaS4", "space_group": "P2/c", "share_of_atoms": 0.415, "formation_energy_eV_per_atom": -1.694, "structure_is_from": "Alexandria"}, {"formula": "LiPa8S17", "space_group": "C2/m", "share_of_atoms": 0.289, "formation_energy_eV_per_atom": -1.899, "structure_is_by_analogy": true}, {"formula": "Tl4PaS4", "space_group": "C2/m", "share_of_atoms": 0.233, "formation_energy_eV_per_atom": -0.994, "structure_is_by_analogy": true}, {"formula": "Tl", "share_of_atoms": 0.063}], "energy_above_that_mixture_meV_per_atom": 15}, "notes_on_the_results": {"notes": ["Through its 4 S, Li shares edges with 3 Tl and 4 Pa, and corners with 2 Li (Li–S–Li 114°) and 4 Tl. Through its 8 S, Tl shares faces with 2 Tl, edges with 3 Li, 4 Tl and 6 Pa, and corners with 4 Li and 4 Pa. Through its 6 S, Pa shares edges with 4 Li, 6 Tl and 2 Pa, and corners with 4 Tl and 2 Pa (Pa–S–Pa 150°)."]}, "run_times": {"relaxation_and_ground_state": ["The learned potential PET-MAD, first guess at the structure, which DFT may not use (12 atoms): 9 s on 4 vCPUs (Intel Xeon).", "r²SCAN single point (12 atoms, 48 k-points, spin-polarised): 69 s on 4 vCPUs (Intel Xeon).", "r²SCAN relaxation, 7 runs (spin-polarised): from 19 s (12 atoms, 144 k-points, 2 steps) to 60 s (24 atoms, 32 k-points, 8 steps) on 16 vCPUs, summing to 3.8 min.", "r²SCAN single point (12 atoms, 160 k-points, light settings): 17 s on 4 vCPUs (Intel Xeon).", "r²SCAN single point, 10 runs (spin-polarised, light settings): from 9 s (12 atoms, 160 k-points) to 40 s (24 atoms, 96 k-points) on 16 vCPUs (Intel Xeon), summing to 3.7 min.", "r²SCAN single point with band energies, 4 runs (24 atoms, spin-polarised): from 21 s (72 k-points, bands at 25 k-points) to 72 s (72 k-points, bands at 89 k-points) on 16 vCPUs, summing to 2.6 min.", "r²SCAN+SOC single point with band energies, 2 runs (24 atoms, 20 k-points): 75 s (bands at 16 k-points) and 77 s (with a search for the band edges over many further k-points) on 16 vCPUs (Intel Xeon).", "Together these used 3.5 vCPU-hours."]}}